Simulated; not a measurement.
{"formula": "Cu4HfS4", "space_group": "I-42m", "property": "elastic stiffness", "method": {"name": "r²SCAN, from the stresses under strains of about 1% with the atoms relaxed, at 0 K", "program": "dft", "known_error": "In our tests of r²SCAN on semiconductors and insulators without moments, the bulk modulus was typically 6% from the measured one (167 crystals), and the shear modulus 4%, mostly too high (57)."}, "notes": ["The constants are the independent ones, in Voigt's notation, with x along a and y in the plane of a and b.", "The first three moduli are a polycrystal's, as Hill's means of Reuss's and Voigt's bounds, and they give the sound speeds and the Debye temperature. The hydrostatic bulk modulus is a single crystal's, in the limit of zero pressure. The minimum conductivity is Cahill's estimate of what vibrations alone would carry in the same solid fully disordered, at high temperature, and isn't the crystal's.", "An elastically stable crystal can still have unstable vibrations.", "The values leave out spin–orbit coupling.", "The remaining notes are on the crystal's structure and ground state.", "r²SCAN puts Cu's and Ag's filled d levels too high, so such a compound's gap is typically 0.6 to 1.1 eV too narrow, and can close."], "structure": {"cell": {"a": 5.525, "c": 10.73}, "sites": [["Cu", "4c", 0, 0.5, 0], ["Cu", "4e", 0, 0, 0.2596], ["Hf", "2a", 0, 0, 0], ["S", "8i", 0.2501, 0.2501, 0.3724]], "relaxed_in": "r²SCAN", "starting_structure": "a calculated one from the Alexandria database"}, "values": {"bulk_modulus_GPa": 80.1, "shear_modulus_GPa": 36.4, "young_modulus_GPa": 94.7, "poisson_ratio": 0.3, "elastically_stable": true, "elastic_constants_GPa": {"C11": 131, "C12": 51.3, "C13": 61.4, "C33": 111, "C44": 35.6, "C66": 47.7}, "density_g_per_cm3": 5.69, "hydrostatic_bulk_modulus_GPa": 80.0, "bulk_modulus_bounds_GPa": [80.0, 80.2], "shear_modulus_bounds_GPa": [35.6, 37.1], "universal_anisotropy_index": 0.2, "bulk_over_shear_modulus": 2.2, "young_moduli_along_x_y_z_GPa": [94.1, 94.1, 69.5], "linear_compressibilities_along_x_y_z_per_TPa": [3.9, 3.9, 4.71], "longitudinal_sound_speed_km_per_s": 4.75, "transverse_sound_speed_km_per_s": 2.53, "mean_sound_speed_km_per_s": 2.82, "debye_temperature_K": 320, "minimum_lattice_thermal_conductivity_W_per_m_K": 0.79}, "ground_state": {"method": "r²SCAN", "program": "dft", "energy_above_hull_meV_per_atom": 57, "magnetic_order": "none"}, "run_times": {"this_property": ["r²SCAN relaxation in a fixed cell for the elastic constants, 2 runs (9 atoms, 147 k-points): 20 s (4 steps) and 29 s (5 steps) on 16 vCPUs (Intel Xeon).", "r²SCAN relaxation in a fixed cell for the elastic constants, 3 runs (9 atoms, 147 k-points): from 7 s (1 step) to 22 s (4 steps) on 4 vCPUs (AMD EPYC), summing to 47 s.", "Together these used 16 vCPU-minutes."]}}